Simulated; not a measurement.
{"formula": "Zr6MnGe2", "space_group": "P-62m", "property": "magnetic moments under pressure", "method": {"name": "r²SCAN, from cells of slightly less and more volume with the shape and atoms relaxed, at 0 K", "program": "dft", "known_error": "In our tests of r²SCAN on three strongly magnetic metals, the net moment's fall with pressure was within 12% of the measured one in two of them, but three times too small in YFe₂, and in 29 crystals whose d ln m/d ln V was 1 or more, another meta-GGA found no magnetic order in half, and typically differed by a factor of two in the rest."}, "notes": ["The remaining notes are on the crystal's structure and ground state.", "r²SCAN can give a metal moments that are too large, or that the real one lacks, and can choose the wrong order."], "values": {"log_moment_slope_with_log_volume": 1.67, "hydrostatic_bulk_modulus_GPa": 108}, "structure": {"cell": {"a": 7.475, "c": 3.752}, "sites": [["Zr", "3f", 0.4103, 0, 0], ["Zr", "3g", 0.7502, 0, 0.5], ["Mn", "1a", 0, 0, 0], ["Ge", "2d", "1/3", "2/3", 0.5]], "relaxed_in": "r²SCAN", "starting_structure": "a calculated one from the Open Quantum Materials Database"}, "ground_state": {"method": "r²SCAN", "program": "dft", "energy_above_hull_meV_per_atom": 65, "magnetic_order": "ferromagnetic"}, "notes_on_the_results": {"notes": ["With 2% less and more volume (steps of 0.02 in ln V), and the shape and atoms relaxed, in the same magnetic order, the pressure changes by +2.24 and −2.08 GPa, which is a bulk modulus of 108 GPa. Each 1% of volume changes a by 0.25% and c by 0.50%.", "The integral of the spin density's size, which is 0.48 μB per atom, changes by −3.42% when squeezed and by +3.26% when stretched, so d ln m/d ln V is 1.67. The net moment changes by −0.058 and +0.057 μB per formula unit."]}, "run_times": {"this_property": ["r²SCAN relaxation in a fixed cell, 5 runs (9 atoms, 637 k-points, spin-polarised): from 21 s (1 step) to 36 s (3 steps) on 16 vCPUs, summing to 2.2 min."]}}